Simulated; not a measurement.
{"material": "Ti₄P₃ on 6H-SiC(0001)", "family": "contacts to silicon carbide", "design": {"semiconductor": "6H-SiC", "face": "(0001)", "contact": "Ti4P3"}, "name": "Ti₄P₃ on 6H-SiC(0001)", "semiconductor": "6H-SiC", "semiconductor_face": "(0001)", "contact": "Ti4P3", "contact_structure": "relaxed from COD 1539452", "contact_space_group": "I-43d", "spin": "none, so any magnetic order is left out", "terminating_element": null, "segregated_element": null, "method": "Periodic cells of alternating semiconductor and contact, each with two interfaces and its own orientation of the contact, which takes the strain. The learned potential PET-MAD chose each cell's endings and arrangement. Our DFT code then relaxed all but the semiconductor's middle in r²SCAN (PAW, 480 eV). A barrier joins r²SCAN's Fermi level to the bulk's HSE06 band edges through the electrostatic potential in that middle, with spin–orbit coupling in the valence edge. It is the named face's, and the interface energy is the mean of that face's and the opposite one's. The interface energy is against the bulk semiconductor and the strained contact, whose strain energy is the learned potential's, at the chemical potentials given, which are in the middle of any range that is left free, and against the pure element for any added atoms. That with no reservoir has each cell at the potentials that favour it least, of those that the two crystals allow. A relaxation has settled once its forces are under 0.12 eV/Å and the next step promises under 0.03 eV, or once they are under 0.35 eV/Å and two steps have gained under 0.03 eV.", "check_against_measurements": {"summary": "This method failed its comparison with measurements on such contacts. Against 8 published barriers of cleanly laid or reacted contacts on bare 6H-SiC, it was 0.39 eV off (root mean square), and 0.18 eV too high on average. Seven more, on oxygen-covered 3C-SiC, were 0.71 eV too low. Over all 15, the difference between two contacts was 0.51 eV off, which is worse than the 0.41 eV of predicting none, and had the right sign in only 12 of 23 pairs that differ by 0.2 eV or more. Most compounds, and interface energies, are unchecked. The calculated gaps are 0.11 to 0.14 eV under the measured ones in Hara's thesis (Kyoto University). So these values are this method's, and aren't known to be a real contact's.", "properties": {}}, "notes": ["with one cell, the barrier is that of the arrangement found, and another search could give a different one", "on this polar face the barrier is rough, as the potential's slope in the semiconductor's middle is followed in a straight line to the face", "every interface is clean and at 0 K; the search lets the outer 3 to 4 Å of each crystal mix, which for a reactive metal can take up most or all of the contact, as that may be only 11 Å thick", "the search is short and can miss the lowest arrangement, and the barriers have no image lowering or band bending", "the k-mesh is shifted to leave out the zone's centre, so states at a band's very edge aren't sampled; a negative barrier means that the Fermi level lies in the band, and its size is rough", "VASP supplied the band edges' small steps from the k-mesh to the true extrema, and the spin–orbit shift", "the search could add or remove outer atoms, so the element that meets the contact needn't be the one that usually ends this face"], "electron_barrier_eV": 0.71, "hole_barrier_eV": 2.2, "hse06_band_gap_eV": 2.91, "interface_energy_J_per_m2": 2.01, "interface_energy_with_no_reservoir_J_per_m2": 2.82, "values_are": "means over the cells", "cells_without_a_result": 0, "barrier_standard_error_eV": 0.27, "barrier_standard_error_is": "from the 0.27 eV by which such a contact's cells usually scatter", "chemical_potentials_against_the_elements_eV": {"Si": -0.36, "C": -0.36, "Ti": -1.1, "P": -1.47}, "cells": [{"contact_face": "(211)", "contact_strains_percent": [1.7, -4.1], "area_angstrom2": 65.6, "formula": "C72P24Si72Ti38", "electron_barrier_eV": 0.71, "hole_barrier_eV": 2.2, "interface_energy_J_per_m2": 2.01, "rough_electron_barrier_at_the_opposite_face_eV": 1.0, "k_mesh": [4, 4, 1], "largest_force_eV_per_angstrom": 0.088, "relaxation_settled": true, "thickest_mixed_layer_angstrom": 0.0, "contact_atoms": 62, "contact_atoms_over_3.6_angstrom_from_the_semiconductors": 41, "structure_from_the_learned_potential": {"lattice_angstrom": [[6.153, 0.0, 0.0], [0.0, 10.658, 0.0], [2.334, 2.65, 36.646]], "species": ["Ti", "Ti", "P", "P", "Ti", "Ti", "P", "P", "P", "P", "Ti", "Ti", "Ti", "Ti", "Ti", "Ti", "C", "C", "C", "C", "C", "C", "C", "C", "Si", "Si", "Si", "Si", "Si", "Si", "Si", "Si", "C", "C", "C", "C", "C", "C", "C", "C", "Si", "Si", "Si", "Si", "Si", "Si", "Si", "Si", "C", "C", "C", "C", "C", "C", "C", "C", "Si", "Si", "Si", "Si", "Si", "Si", "Si", "Si", "C", "C", "C", "C", "C", "C", "C", "C", "Si", "Si", "Si", "Si", "Si", "Si", "Si", "Si", "C", "C", "C", "C", "C", "C", "C", "C", "Si", "Si", "Si", "Si", "Si", "Si", "Si", "Si", "C", "C", "C", "C", "C", "C", "C", "C", "Si", "Si", "Si", "Si", "Si", "Si", "Si", "Si", "C", "C", "C", "C", "C", "C", "C", "C", "Si", "Si", "Si", "Si", "Si", "Si", "Si", "Si", "C", "C", "C", "C", "C", "C", "C", "C", "Si", "Si", "Si", "Si", "Si", "Si", "Si", "Si", "C", "C", "C", "C", "C", "C", "C", "C", "Si", "Si", "Si", "Si", "Si", "Si", "Si", "Si", "Ti", "Ti", "Ti", "Ti", "Ti", "Ti", "P", "P", "Ti", "Ti", "P", "P", "P", "P", "Ti", "Ti", "Ti", "Ti", "Ti", "Ti", "P", "P", "Ti", "Ti", "P", "P", "P", "P", "Ti", "Ti", "Ti", "Ti", "Ti", "Ti", "P", "P", "Ti", "Ti", "P", "P", "P", "P", "Ti", "Ti", "Ti", "Ti"], "cartesian_positions_angstrom": [[1.604, 0.102, -14.757], [4.69, 10.632, -14.734], [2.96, 2.084, -14.211], [6.019, 8.636, -14.177], [1.812, 7.168, -13.7], [4.886, 3.58, -13.675], [1.13, 4.643, -13.622], [4.196, 6.111, -13.604], [2.874, 9.347, -13.284], [5.918, 1.402, -13.238], [0.62, 10.073, -12.198], [3.619, 0.686, -12.174], [1.523, 2.685, -12.114], [4.528, 8.083, -12.059], [2.903, 5.23, -11.824], [6.033, 5.417, -11.814], [1.59, 0.874, -10.524], [0.009, 3.569, -10.435], [0.001, 8.915, -10.422], [4.577, 6.226, -10.415], [2.981, 3.551, -10.404], [1.502, 6.181, -10.398], [4.602, 0.889, -10.327], [3.184, 8.861, -10.331], [6.143, 1.768, -9.839], [4.579, 4.367, -9.797], [1.63, 9.743, -9.776], [0.01, 7.16, -9.772], [3.048, 7.121, -9.757], [3.071, 1.787, -9.743], [4.648, 9.797, -9.705], [1.484, 4.419, -9.658], [0.019, 1.779, -7.913], [4.602, 4.432, -7.899], [1.551, 9.771, -7.887], [6.145, 7.108, -7.883], [3.064, 7.092, -7.864], [3.067, 1.78, -7.861], [4.632, 9.773, -7.829], [1.525, 4.441, -7.809], [4.624, 2.655, -7.253], [0.015, 0.009, -7.242], [1.534, 7.992, -7.238], [4.607, 7.993, -7.233], [3.086, 0.001, -7.229], [6.133, 5.333, -7.235], [3.074, 5.325, -7.225], [1.532, 2.656, -7.22], [0.007, 0.004, -5.349], [3.076, 0.0, -5.343], [1.536, 2.661, -5.337], [-0.01, 5.332, -5.348], [4.618, 2.662, -5.357], [3.077, 5.326, -5.342], [1.534, 7.995, -5.349], [4.612, 7.991, -5.346], [4.618, 9.771, -4.721], [1.539, 9.772, -4.716], [6.154, 1.775, -4.715], [4.614, 4.437, -4.717], [3.078, 1.776, -4.718], [1.534, 4.44, -4.719], [6.149, 7.107, -4.717], [3.075, 7.105, -4.718], [4.615, 9.77, -2.831], [1.538, 9.77, -2.831], [6.153, 1.776, -2.831], [4.615, 4.441, -2.831], [3.077, 1.776, -2.831], [1.538, 4.441, -2.831], [6.153, 7.105, -2.831], [3.077, 7.105, -2.831], [3.077, 8.882, -2.204], [6.153, 8.882, -2.204], [4.615, 0.888, -2.204], [3.077, 3.553, -2.204], [1.538, 0.888, -2.204], [6.153, 3.553, -2.204], [4.615, 6.217, -2.204], [1.538, 6.217, -2.204], [3.077, 8.882, -0.317], [6.153, 8.882, -0.317], [4.615, 0.888, -0.317], [3.077, 3.553, -0.317], [1.538, 0.888, -0.317], [6.153, 3.553, -0.317], [4.615, 6.217, -0.317], [1.538, 6.217, -0.317], [0.0, 0.0, 0.314], [3.077, 0.0, 0.314], [1.538, 2.664, 0.314], [0.0, 5.329, 0.314], [4.615, 2.664, 0.314], [3.077, 5.329, 0.314], [1.538, 7.993, 0.314], [4.615, 7.993, 0.314], [0.0, 0.0, 2.206], [3.077, 0.0, 2.206], [1.538, 2.664, 2.206], [0.0, 5.329, 2.206], [4.615, 2.664, 2.206], [3.077, 5.329, 2.206], [1.538, 7.993, 2.206], [4.615, 7.993, 2.206], [3.077, 8.882, 2.831], [6.153, 8.882, 2.831], [4.615, 0.888, 2.831], [3.077, 3.553, 2.831], [1.538, 0.888, 2.831], [6.153, 3.553, 2.831], [4.615, 6.217, 2.831], [1.538, 6.217, 2.831], [3.076, 8.881, 4.719], [6.153, 8.879, 4.724], [4.62, 0.888, 4.722], [3.075, 3.556, 4.729], [1.543, 0.889, 4.724], [6.152, 3.556, 4.724], [4.61, 6.218, 4.729], [1.533, 6.22, 4.728], [4.614, 9.767, 5.337], [1.54, 9.767, 5.338], [6.158, 1.779, 5.339], [4.615, 4.442, 5.35], [3.084, 1.777, 5.341], [1.534, 4.446, 5.349], [6.147, 7.104, 5.352], [3.071, 7.108, 5.348], [0.018, 1.779, 7.234], [1.54, 9.764, 7.232], [4.613, 9.765, 7.231], [3.098, 1.776, 7.24], [4.616, 4.441, 7.251], [1.533, 4.449, 7.252], [3.062, 7.11, 7.25], [6.138, 7.103, 7.258], [0.001, 10.653, 7.834], [1.561, 2.668, 7.846], [3.078, 10.653, 7.847], [3.08, 5.334, 7.868], [4.642, 2.668, 7.869], [4.597, 7.996, 7.868], [1.518, 7.995, 7.872], [6.14, 5.329, 7.894], [0.001, 10.646, 9.716], [1.603, 2.676, 9.738], [3.081, 5.346, 9.765], [3.076, 10.646, 9.749], [4.684, 2.671, 9.777], [1.478, 7.996, 9.79], [4.562, 8.003, 9.787], [6.116, 5.333, 9.816], [3.148, 1.766, 10.313], [1.553, 4.47, 10.34], [0.098, 1.737, 10.34], [4.628, 9.787, 10.37], [1.514, 9.793, 10.375], [3.016, 7.106, 10.395], [6.083, 7.119, 10.401], [4.562, 4.433, 10.49], [1.709, 2.773, 12.165], [4.867, 2.38, 12.266], [3.07, 10.681, 12.239], [0.104, 5.275, 12.286], [1.312, 8.204, 12.381], [4.361, 7.912, 12.413], [5.422, 10.062, 12.972], [2.349, 6.094, 13.04], [4.025, 4.597, 13.842], [0.941, 0.782, 13.978], [0.18, 3.379, 13.931], [3.195, 2.007, 13.951], [2.264, 9.387, 14.253], [5.362, 6.662, 14.235], [4.146, 10.676, 15.118], [1.048, 5.358, 15.18], [6.188, 8.72, 15.266], [3.105, 7.323, 15.23], [1.911, 2.702, 15.888], [4.984, 2.699, 15.838], [0.19, 0.707, 16.228], [3.284, 4.693, 16.175], [2.056, 9.92, 16.88], [5.126, 6.132, 16.875], [1.277, 7.342, 16.874], [4.342, 8.692, 16.877], [0.198, 4.028, 17.362], [3.283, 1.358, 17.378], [5.098, 10.632, 18.192], [2.028, 5.398, 18.188], [4.06, 3.458, 18.438], [0.99, 1.944, 18.454], [6.086, 8.024, 18.789], [3.008, 8.014, 18.801], [4.332, 6.025, 19.219], [1.26, 10.005, 19.224], [6.12, 4.595, 20.045], [3.039, 0.788, 20.051], [5.304, 2.035, 20.022], [2.23, 3.357, 20.037], [4.331, 9.352, 20.36], [1.249, 6.689, 20.364], [3.079, 5.355, 21.244], [6.153, 0.043, 21.23], [2.134, 8.708, 21.403], [5.203, 7.324, 21.399]]}, "structure_relaxed_in_r2scan": {"lattice_angstrom": [[6.153, 0.0, 0.0], [0.0, 10.658, 0.0], [2.298, 2.644, 36.696]], "species": ["Ti", "Ti", "P", "P", "Ti", "Ti", "P", "P", "P", "P", "Ti", "Ti", "Ti", "Ti", "Ti", "Ti", "C", "C", "C", "C", "C", "C", "C", "C", "Si", "Si", "Si", "Si", "Si", "Si", "Si", "Si", "C", "C", "C", "C", "C", "C", "C", "C", "Si", "Si", "Si", "Si", "Si", "Si", "Si", "Si", "C", "C", "C", "C", "C", "C", "C", "C", "Si", "Si", "Si", "Si", "Si", "Si", "Si", "Si", "C", "C", "C", "C", "C", "C", "C", "C", "Si", "Si", "Si", "Si", "Si", "Si", "Si", "Si", "C", "C", "C", "C", "C", "C", "C", "C", "Si", "Si", "Si", "Si", "Si", "Si", "Si", "Si", "C", "C", "C", "C", "C", "C", "C", "C", "Si", "Si", "Si", "Si", "Si", "Si", "Si", "Si", "C", "C", "C", "C", "C", "C", "C", "C", "Si", "Si", "Si", "Si", "Si", "Si", "Si", "Si", "C", "C", "C", "C", "C", "C", "C", "C", "Si", "Si", "Si", "Si", "Si", "Si", "Si", "Si", "C", "C", "C", "C", "C", "C", "C", "C", "Si", "Si", "Si", "Si", "Si", "Si", "Si", "Si", "Ti", "Ti", "Ti", "Ti", "Ti", "Ti", "P", "P", "Ti", "Ti", "P", "P", "P", "P", "Ti", "Ti", "Ti", "Ti", "Ti", "Ti", "P", "P", "Ti", "Ti", "P", "P", "P", "P", "Ti", "Ti", "Ti", "Ti", "Ti", "Ti", "P", "P", "Ti", "Ti", "P", "P", "P", "P", "Ti", "Ti", "Ti", "Ti"], "cartesian_positions_angstrom": [[1.604, 0.059, -14.779], [4.682, 10.653, -14.723], [2.967, 2.048, -14.182], [6.038, 8.653, -14.207], [1.835, 7.159, -13.76], [4.938, 3.553, -13.748], [1.137, 4.632, -13.659], [4.204, 6.073, -13.634], [2.88, 9.288, -13.3], [5.932, 1.4, -13.227], [0.646, 10.08, -12.212], [3.588, 0.6, -12.16], [1.515, 2.721, -12.103], [4.565, 8.048, -12.101], [2.892, 5.255, -11.828], [6.076, 5.381, -11.802], [1.58, 0.862, -10.51], [0.008, 3.571, -10.414], [-0.006, 8.904, -10.433], [4.585, 6.224, -10.428], [2.987, 3.55, -10.422], [1.508, 6.182, -10.388], [4.602, 0.892, -10.325], [3.168, 8.878, -10.342], [6.142, 1.771, -9.837], [4.575, 4.378, -9.799], [1.613, 9.74, -9.784], [0.007, 7.154, -9.782], [3.059, 7.137, -9.773], [3.07, 1.782, -9.752], [4.641, 9.796, -9.715], [1.49, 4.422, -9.67], [0.017, 1.781, -7.907], [4.601, 4.44, -7.9], [1.548, 9.774, -7.888], [6.142, 7.111, -7.888], [3.068, 7.097, -7.874], [3.062, 1.785, -7.865], [4.632, 9.778, -7.832], [1.528, 4.444, -7.816], [4.621, 2.66, -7.26], [0.013, 0.011, -7.244], [1.535, 7.996, -7.249], [4.609, 8.001, -7.239], [3.085, 0.004, -7.238], [6.135, 5.339, -7.242], [3.073, 5.334, -7.232], [1.53, 2.66, -7.224], [0.008, 0.008, -5.347], [3.076, 0.005, -5.345], [1.536, 2.667, -5.337], [-0.009, 5.335, -5.349], [4.618, 2.667, -5.358], [3.077, 5.331, -5.342], [1.535, 7.997, -5.352], [4.612, 7.995, -5.345], [4.618, 9.774, -4.724], [1.54, 9.774, -4.719], [6.154, 1.778, -4.717], [4.613, 4.441, -4.719], [3.077, 1.778, -4.72], [1.534, 4.443, -4.721], [6.149, 7.109, -4.72], [3.076, 7.108, -4.719], [4.615, 9.77, -2.831], [1.538, 9.77, -2.831], [6.153, 1.776, -2.831], [4.615, 4.441, -2.831], [3.077, 1.776, -2.831], [1.538, 4.441, -2.831], [6.153, 7.105, -2.831], [3.077, 7.105, -2.831], [3.077, 8.882, -2.204], [6.153, 8.882, -2.204], [4.615, 0.888, -2.204], [3.077, 3.553, -2.204], [1.538, 0.888, -2.204], [6.153, 3.553, -2.204], [4.615, 6.217, -2.204], [1.538, 6.217, -2.204], [3.077, 8.882, -0.317], [6.153, 8.882, -0.317], [4.615, 0.888, -0.317], [3.077, 3.553, -0.317], [1.538, 0.888, -0.317], [6.153, 3.553, -0.317], [4.615, 6.217, -0.317], [1.538, 6.217, -0.317], [0.0, 0.0, 0.314], [3.077, 0.0, 0.314], [1.538, 2.664, 0.314], [0.0, 5.329, 0.314], [4.615, 2.664, 0.314], [3.077, 5.329, 0.314], [1.538, 7.993, 0.314], [4.615, 7.993, 0.314], [0.0, 0.0, 2.206], [3.077, 0.0, 2.206], [1.538, 2.664, 2.206], [0.0, 5.329, 2.206], [4.615, 2.664, 2.206], [3.077, 5.329, 2.206], [1.538, 7.993, 2.206], [4.615, 7.993, 2.206], [3.077, 8.882, 2.831], [6.153, 8.882, 2.831], [4.615, 0.888, 2.831], [3.077, 3.553, 2.831], [1.538, 0.888, 2.831], [6.153, 3.553, 2.831], [4.615, 6.217, 2.831], [1.538, 6.217, 2.831], [3.08, 8.884, 4.716], [6.156, 8.884, 4.722], [4.622, 0.891, 4.717], [3.079, 3.558, 4.724], [1.546, 0.89, 4.72], [6.155, 3.558, 4.719], [4.613, 6.221, 4.726], [1.536, 6.223, 4.724], [4.618, 9.773, 5.339], [1.545, 9.771, 5.342], [6.162, 1.782, 5.339], [4.618, 4.446, 5.35], [3.087, 1.781, 5.343], [1.538, 4.449, 5.348], [6.15, 7.11, 5.352], [3.073, 7.114, 5.35], [0.022, 1.784, 7.226], [1.549, 9.771, 7.234], [4.62, 9.775, 7.228], [3.101, 1.783, 7.234], [4.62, 4.449, 7.246], [1.538, 4.456, 7.241], [3.065, 7.12, 7.249], [6.14, 7.112, 7.252], [0.01, 10.663, 7.844], [1.564, 2.676, 7.85], [3.089, 10.664, 7.857], [3.082, 5.343, 7.872], [4.647, 2.674, 7.872], [4.601, 8.008, 7.873], [1.517, 8.003, 7.88], [6.148, 5.338, 7.891], [0.02, 10.66, 9.721], [1.61, 2.687, 9.731], [3.078, 5.367, 9.757], [3.098, 10.666, 9.752], [4.696, 2.675, 9.757], [1.484, 8.006, 9.798], [4.574, 8.035, 9.784], [6.13, 5.349, 9.801], [3.152, 1.792, 10.324], [1.559, 4.478, 10.352], [0.107, 1.749, 10.372], [4.647, 9.814, 10.392], [1.54, 9.81, 10.39], [3.026, 7.127, 10.414], [6.075, 7.122, 10.416], [4.568, 4.444, 10.485], [1.713, 2.791, 12.193], [4.823, 2.498, 12.233], [3.087, 10.703, 12.262], [0.085, 5.258, 12.311], [1.297, 8.251, 12.417], [4.359, 7.843, 12.467], [5.442, 9.976, 12.957], [2.304, 6.125, 13.088], [3.97, 4.617, 13.942], [0.912, 0.76, 13.978], [0.13, 3.34, 13.958], [3.202, 2.002, 13.974], [2.258, 9.39, 14.28], [5.342, 6.622, 14.298], [4.158, 10.651, 15.106], [1.043, 5.287, 15.18], [6.183, 8.68, 15.305], [3.09, 7.34, 15.24], [1.87, 2.668, 15.903], [4.946, 2.654, 15.877], [0.181, 0.68, 16.23], [3.272, 4.632, 16.237], [2.051, 9.909, 16.923], [5.114, 6.089, 16.925], [1.268, 7.312, 16.9], [4.322, 8.666, 16.903], [0.176, 3.997, 17.381], [3.258, 1.332, 17.392], [5.085, 10.612, 18.188], [2.007, 5.363, 18.202], [4.051, 3.377, 18.468], [0.973, 1.954, 18.465], [6.054, 8.011, 18.816], [2.979, 7.982, 18.835], [4.319, 5.993, 19.247], [1.238, 10.001, 19.237], [6.095, 4.591, 20.127], [3.017, 0.751, 20.106], [5.297, 2.001, 20.059], [2.209, 3.344, 20.071], [4.316, 9.339, 20.367], [1.233, 6.663, 20.372], [3.077, 5.325, 21.247], [6.15, 0.024, 21.245], [2.097, 8.663, 21.415], [5.181, 7.344, 21.416]]}}], "notes_on_the_results": {"notes": ["the search could add or remove atoms at the chemical potentials given, as if from a reservoir, and the interface energy includes what that gained; had the two crystals been their only source, with pure elements left over, the same cells would give 2.82 J/m², or less if those elements reacted in turn"]}, "run_times": ["structure search with the learned potential PET-MAD (206 atoms): 843 s on 16 vCPUs (AMD EPYC).", "r²SCAN relaxation in our DFT code (206 atoms): 244 s on 16 vCPUs (Intel Xeon).", "r²SCAN single point in our DFT code (206 atoms): 782 s on 16 vCPUs (AMD EPYC)."]}